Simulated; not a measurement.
{"formula": "Cu2GaAlS4", "space_group": "I-42m", "property": "refractive index and optical absorption", "method": {"name": "r²SCAN by independent particles, moved to HSE06's gap, without excitons, local fields, phonons or spin–orbit coupling", "program": "dft", "known_error": "In our tests on 54 crystals with direct gaps over 1.2 eV, it missed the refractive index measured below the gap by 3% on average, while Abbe numbers were about a quarter too high, and absorption near the edge was often only half the measured."}, "notes": ["The onsets share the error of HSE06's gap. In our tests on 80 compounds of Cu or Ag, HSE06 missed the measured gap by 0.35 eV on average, and was usually too narrow.", "The remaining notes are on the crystal's structure and ground state.", "r²SCAN puts Cu's and Ag's filled d levels too high, so such a compound's gap is typically 0.6 to 1.1 eV too narrow, and can close."], "structure": {"cell": {"a": 5.249, "c": 10.704}, "sites": [["Cu", "4d", 0, 0.5, 0.25], ["Ga", "2a", 0, 0, 0], ["Al", "2b", 0, 0, 0.5], ["S", "8i", 0.2478, 0.2478, 0.3749]], "relaxed_in": "r²SCAN", "starting_structure": "a calculated one from the Alexandria database"}, "values": {"refractive_index_at_long_wavelengths": 2.46, "electronic_permittivity": 6.06, "refractive_index_at_589_nm": 2.64, "refractive_index_at_589_nm_by_polarisation": {"across c": 2.61, "along c": 2.68}, "birefringence_at_long_wavelengths": 0.076, "birefringence_at_589_nm": 0.065, "abbe_number": null, "onset_of_direct_absorption_at_1_per_μm_eV": 2.24, "onset_above_band_gap_eV": 0.08, "onset_of_direct_absorption_at_10_per_μm_eV": 3.46, "direct_absorption_at_589_nm_per_μm": 0, "efficiency_of_an_ideal_solar_cell_0.5_μm_thick_by_direct_absorption_percent": 15.8}, "ground_state": {"method": "r²SCAN", "program": "dft", "energy_above_hull_meV_per_atom": 13, "magnetic_order": "none"}, "notes_on_the_results": {"notes": ["Every transition is moved up by 0.86 eV, which makes the least direct gap 2.17 eV, as in HSE06. That is also its band gap.", "The transition across r²SCAN's least direct gap, at Γ, is allowed: its Kane energy 2|p|²/m is 1.61 eV, as a mean over polarisations (2.4 across c and 0.00 along c). That is summed over the 2 transitions within about 0.03 eV of the lowest.", "Some polarisation reaches 1 per μm at 2.20 eV, and at 2.66 eV all of them do, a spread of 0.46 eV. By axis, it is first reached at 2.20 eV across c and 2.66 eV along c.", "Up to 9 eV, the mean ε₂, smoothed, has peaks of 7.6 at 5.6 eV and 9.2 at 6.6 eV.", "The mean index rises by 0.1180 from 656 to 486 nm, for an Abbe number of 13.9, which doesn't count, since the crystal absorbs at or near those wavelengths.", "Sunlight (AM1.5G) offers 11.2 mA/cm² above the band gap of 2.17 eV, of which a film 500 nm thick on a mirror, with no reflection at its front, absorbs 9.2. With only the radiative loss of a perfect absorber with that gap, a film's efficiency would be 15.8%.", "The remaining notes are on the crystal's structure and ground state.", "Another structure of this formula, one from the Materials Project in space group I-4, lies 11 meV per atom below the crystal."]}, "run_times": {"this_property": ["HSE06 single point with band energies (8 atoms, 5×5×5 k-mesh, bands at 2 k-points): 22 s on 16 vCPUs (AMD EPYC).", "r²SCAN single point with independent-particle optics, 2 runs (8 atoms, 147 k-points): 10 s (1 k-point for the optics, 12 empty bands) and 50 s (30 empty bands) on 4 vCPUs (AMD EPYC).", "Together these used 9.9 vCPU-minutes."]}}